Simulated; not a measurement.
{"formula": "CaMg2In8", "space_group": "C2/m", "property": "optical response and colour of a metal", "method": {"name": "r²SCAN", "program": "dft", "known_error": "In our tests on 21 metals, its reflectance near 633 nm missed the measured one by 4 percentage points in the median, but by 19 to 28 in copper, TiN and AuAl₂, and in an earlier test by 38 in VN."}, "notes": ["The spectrum is that of independent particles, without local fields or spin–orbit coupling. The free electrons' damping isn't calculated, but taken as 0.1 eV. The transitions between bands are smeared by 0.1 eV, and their lifetimes, which would smooth peaks and dips, are left out.", "A reflectance is a flat surface's at normal incidence, and the colour is that of its mirror reflection in daylight. They and ε are means over polarisations. The film is free-standing and has that mean ε, and the sunlight is AM1.5G. The sphere is far smaller than the wavelength, and a value for a range is a mean over photon energy.", "The lowest plasmon is taken as the first energy at which ε₁ rises through zero with an ε₂ under 2, or under 5 if that zero is sharp. The strongest peak of energy loss can lie far higher. Over 8 eV ε₁ often grazes zero, so the plasmon can be many eV wide, and another zero could have counted. Its energy hasn't been tested against measurement."], "structure": {"cell": {"a": 17.078, "b": 4.563, "c": 7.406, "beta": 107.96}, "sites": [["Ca", "2a", 0, 0, 0], ["Mg", "4i", 0.2707, 0, 0.3584], ["In", "4i", 0.0978, 0, 0.4677], ["In", "4i", 0.1844, 0, 0.9157], ["In", "4i", 0.3549, 0, 0.8036], ["In", "4i", 0.4511, 0, 0.2773]], "relaxed_in": "r²SCAN", "starting_structure": "a calculated one from the Alexandria database"}, "values": {"unscreened_plasma_energy_of_free_electrons_eV": 6.11, "least_unscreened_plasma_energy_over_polarisations_eV": 5.75, "polarisation_of_plasmon_and_onset": "in the direction in which the crystal conducts best", "lowest_plasmon_eV": 11.3, "interband_onset_eV": null, "reflectance_percent": {"450 nm": 84, "550 nm": 84, "633 nm": 85, "650 nm": 85}, "permittivity_at_633_nm": {"ε1": -34, "ε2": 21}, "interband_ε2": {"0.5 eV": 179, "0.75 eV": 111, "1 eV": 84, "1.25 eV": 54, "1.5 eV": 39, "2 eV": 19, "3 eV": 6.9, "5 eV": 1.7}, "plasmonic_quality_−ε1/ε2_at_633_nm": 1.6, "colour_CIELAB": {"L*": 93, "a*": 0, "b*": 0, "C*": 0}, "sunlight_absorbed_by_an_opaque_piece_percent": 16, "daylight_through_a_10_nm_film_percent": 15, "width_of_hyperbolic_range_eV": 0.0, "absorption_of_a_small_sphere_in_water_um2_per_um3": {"400 to 700 nm": 6.1, "700 to 1350 nm": 1.5}, "mean_interband_ε2_from_800_to_2500_nm": 86}, "ground_state": {"method": "r²SCAN", "program": "dft", "energy_above_hull_meV_per_atom": 43, "magnetic_order": "none"}, "notes_on_the_results": {"notes": ["The free electrons' plasma energy is 6.11 eV (6.4 along b, 6.1 at 10° from c and 5.8 nearly perpendicular to the bc plane). The plasmon is given for light polarised in the direction in which the crystal conducts best. With the transitions between bands, the lowest plasmon lies at 11.30 eV, where that polarisation's ε₁ rises through zero and ε₂, with the free electrons' part, is 0.12.", "For light polarised in the direction in which the crystal conducts best, the ε₂ of the transitions between bands is already over 1 at 0.3 eV, the lowest energy that is looked at, so no onset is given. A clear window, in which it stays under 1 just above the plasmon, is looked for only where the plasmon lies under 5 eV.", "At 633 nm, depending on the polarisation, the reflectance runs from 83 to 87%, a contrast of 4 points.", "The absorption of a small sphere of it in water has no strong, clear peak between 0.5 and 5 eV, but rises to 137 μm² per μm³ by 5 eV. The sphere's plasmon needs ε₁ near −3.5 and a small ε₂."]}, "run_times": {"this_property": ["r²SCAN single point with independent-particle optics (11 atoms, 240 k-points, 120-point k-mesh for the optics, 151 bands, k·p interpolation between the k-points): 66 s on 16 vCPUs (AMD EPYC)."]}}